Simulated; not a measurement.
{"formula": "Ca2CoTaO6", "space_group": "P2_1/m", "property": "band gap and magnetic moments under pressure", "method": {"name": "r²SCAN+U (U = 2.3 eV on Co), from cells of slightly less and more volume with the shape and atoms relaxed, at 0 K", "program": "dft", "known_error": "In our tests of r²SCAN on nine mostly stiff crystals without moments, the gap's dE/d ln V was on average 1.0 eV from the measured one and its dE/dP 7 meV per GPa, though a soft crystal's error per GPa can be many times that, and those tests say nothing of a magnet's slopes."}, "notes": ["The slopes leave out spin–orbit coupling, which can change them.", "The remaining notes are on the crystal's structure and ground state.", "In our tests on oxides, the gap in r²SCAN with a U missed measured ones by 0.5 eV on average, and was about as often too wide as too narrow.", "r²SCAN+U can choose the wrong magnetic order, or give one to a crystal that really has none."], "caution": "Some of these results are doubtful; see the notes after them.", "structure": {"cell": {"a": 5.438, "b": 7.618, "c": 5.608, "beta": 90.27}, "sites": [["Ca", "2e", 0.0138, 0.25, 0.4364], ["Ca", "2e", 0.4869, 0.25, 0.9572], ["Co", "2a", 0, 0, 0], ["Ta", "2d", 0.5, 0, 0.5], ["O", "2e", 0.5963, 0.25, 0.5302], ["O", "2e", 0.9188, 0.25, 0.0206], ["O", "4f", 0.2102, 0.0454, 0.6991], ["O", "4f", 0.3027, 0.0491, 0.212]], "relaxed_in": "r²SCAN+U (U = 2.3 eV on Co)", "starting_structure": "a calculated one from the Materials Project"}, "values": {"gap_slope_with_pressure_meV_per_GPa": 0.5, "gap_slope_with_log_volume_eV": -0.08, "least_direct_gap_slope_with_log_volume_eV": -0.07, "log_moment_slope_with_log_volume": 0.01, "hydrostatic_bulk_modulus_GPa": 171}, "ground_state": {"method": "r²SCAN+U", "program": "dft", "energy_above_hull_meV_per_atom": 37, "band_gap_eV": 1.89, "band_gap_with_spin_orbit_eV": 1.88, "magnetic_order": "antiferromagnetic", "kind_of_order_is_decided_in_this_method": false}, "notes_on_the_results": {"notes": ["With 2% less and more volume (steps of 0.02 in ln V), and the shape and atoms relaxed, in the same magnetic order, the pressure changes by +3.58 and −3.27 GPa, which is a bulk modulus of 171 GPa. Each 1% of volume changes a by 0.37%, b by 0.29% and c by 0.34%, and the angles too.", "The r²SCAN+U gap changes by −1 meV when squeezed and by −4 meV when stretched, so dE/d ln V is −0.08 eV and dE/dP is 0.5 meV per GPa. The two sides differ, so that slope is rough.", "The least direct gap changes by −1 meV when squeezed and by −4 meV when stretched, so its dE/d ln V is −0.07 eV and its dE/dP is 0.4 meV per GPa. The two sides differ, so that slope is rough.", "The integral of the spin density's size, which is 0.36 μB per atom, changes by −0.03% when squeezed and by +0.01% when stretched, so d ln m/d ln V is 0.01.", "A slope of under 1 eV in the volume is within the method's error, so even its sign is unsure."]}, "run_times": {"this_property": ["r²SCAN+U relaxation in a fixed cell, 7 runs (40 atoms, 90 k-points, spin-polarised): from 69 s (1 step) to 3.1 min (4 steps) on 16 vCPUs (AMD EPYC), summing to 15 min.", "r²SCAN+U single point with band energies, 3 runs (40 atoms, 90 k-points, spin-polarised): from 55 s (bands at 31 k-points) to 96 s (bands at 59 k-points) on 16 vCPUs (AMD EPYC), summing to 3.6 min.", "Together these used 5.0 vCPU-hours."]}}